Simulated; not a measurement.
{"formula": "BaAgAs", "space_group": "P6_3/mmc", "property": "point defect", "of": {"defect": "La on Ba's site"}, "method": {"name": "DD-RSH-CAM supercell at one k-point, with the atoms held where r²SCAN+rVV10 left them after a search in PBEsol, and corrected for its size", "program": "VASP 6.6.1, with our DFT code for the band gap and the permittivities, and pydefect 0.10.1 for the correction", "known_error": "Seventeen donors' levels were 0.19 eV from measured ones on average, but the six deeper than 0.1 eV were 0.4 off and the worst 1.7."}, "notes": ["Those differ slightly, which adds to the error of any difference between the runs, and can by itself fail a check.", "Only the nearest neighbours are listed, so longer bonds may be left out.", "A shallow level's depth isn't the hybrid's own, since the model takes its mass and permittivity from the study in r²SCAN."], "caution": "Some of these results are doubtful; see the notes after them.", "values": {"host_band_gap_eV": 0.7, "stable_charges": [1, 0], "transition_levels": [{"charges": "+1/0", "above_valence_band_eV": 0.7, "below_conduction_band_eV": 0.0, "kind": "shallow donor"}]}, "structure": {"cell": {"a": 4.607, "c": 8.91}, "sites": [["Ba", "2a", 0, 0, 0], ["Ag", "2c", "1/3", "2/3", 0.25], ["As", "2d", "1/3", "2/3", 0.75]], "relaxed_in": "r²SCAN+rVV10", "starting_structure": "a measured one from the Crystallography Open Database"}, "ground_state": {"method": "r²SCAN+rVV10", "program": "our DFT code", "energy_above_hull_meV_per_atom": 0, "magnetic_order": "none"}, "notes_on_the_results": {"notes": ["Charges from +1 to −1 were calculated, in a supercell of 48 atoms whose images lie 12.0 Å apart. There, at one mean-value k-point, away from Γ, VASP relaxed ten defect structures with PBEsol, and then, with r²SCAN+rVV10, the best at each charge that the defect held. A relaxation stops, often at its first step in the second functional, once it is predicted to gain under 4 meV more in the first or 8 meV in the second, and that gain is counted. One that runs out of steps may have up to 50 meV left. The size correction (after Kumagai and Oba) uses a static permittivity of 20 to 22 by axis, from our DFT code's perturbation theory with r²SCAN. That functional gives this crystal a direct gap of only 0.41 eV, so the permittivity is a rough one, from a coarse k-mesh that avoids the points of high symmetry.", "VASP then ran DD-RSH-CAM on two of the defect's structures and on the perfect cell, with the atoms held. Those are the states that were stable in r²SCAN or might become so, with any other spin that lay lowest in PBEsol but that neither of the two could hold, and the hybrid hasn't tested any other charge. The valence-band top is the perfect cell's highest level, moved by r²SCAN's step from its k-point to the true top, and the gap of 0.7 eV is DD-RSH-CAM's by our DFT code. DD-RSH-CAM's share of exact exchange falls from 100% at short range to 8% at long range, which is the inverse of the crystal's electronic permittivity, and is half way between at 0.4 Å.", "As the Fermi level rises through the gap, the defect's charge goes from +1 to 0. (+1/0) is shallow: no deeper state of its electron was found, and a hydrogen-like model with a calculated band mass of 0.081 free-electron masses binds it by under 0.01 eV. No negative state was found to be stable in the gap.", "Counting from the valence-band top, the study from r²SCAN+rVV10's energies, in HSE06's gap of 0.7 eV, has (+1/0) shallow, under 0.01 eV from the conduction-band bottom by a hydrogen-like model.", "At a charge of +1, it has 6 As at 3.30 to 3.33 Å, 6 Ag at 3.41 Å and 8 Ba at 4.42 to 4.65 Å, where Ba had 6 Ag at 3.47 Å, 6 As at 3.47 Å and 8 Ba at 4.45 to 4.61 Å.", "Where La has a partly filled d or f shell, its levels are less sure, since its structures and spins come from semilocal functionals, and a hybrid too can misplace such a shell. At a charge of −1 the extra electrons spread widely from each of the search's usual starting structures that settled in PBEsol, whose conduction band lies too low. So four distorted starting structures were relaxed again at a k-point where that band lies 0.17 eV higher. None gave a settled structure with those electrons localised in the gap. A DX centre isn't ruled out.", "The remaining notes are on the crystal's structure and ground state.", "In r²SCAN+rVV10, a gap as narrow as this crystal's is often half the real one, or less."]}, "run_times": {"this_property": ["Our DFT code, r²SCAN DFPT permittivity and Born charges with their ground state (6 atoms, 320 k-points, further k-points of its own for the field's response): 48 s on 16 vCPUs (AMD EPYC).", "Our DFT code, RPA@r²SCAN dielectric matrix at one q-point with its ground state (6 atoms, 4 k-points, 683 empty bands, 150 eV screening cutoff): 11 s on 16 vCPUs (Intel Xeon).", "Our DFT code, DD-RSH-CAM single point (6 atoms, 108 k-points): 50 s on 16 vCPUs (Intel Xeon).", "Our DFT code, r²SCAN single point, 2 runs (6 atoms): 6 s (75 k-points) and 8 s (320 k-points) on 4 vCPUs (AMD EPYC).", "Our DFT code, r²SCAN single point with band energies, 2 runs (6 atoms, 196 k-points): 8 s (bands at 3 k-points) and 19 s (bands at 76 k-points) on 4 vCPUs (AMD EPYC).", "Our DFT code, HSE06 single point (6 atoms, 108 k-points): 23 s on 16 vCPUs (Intel Xeon).", "Our DFT code, r²SCAN single point with band energies (6 atoms, 196 k-points, bands at 4 k-points): 10 s on 4 vCPUs (Intel Xeon).", "Our DFT code, r²SCAN DFPT permittivity and Born charges with their ground state (6 atoms, 75 k-points): 5.0 min on 4 vCPUs (Intel Xeon).", "Our DFT code, r²SCAN DFPT Γ-point phonons with their ground state (6 atoms, 75 k-points): 16 min on 4 vCPUs (Intel Xeon).", "pydefect, finite-size charge corrections, 11 runs: 1 to 4 s each on 4 vCPUs, summing to 27 s.", "Its runs, timed or not, include those on the perfect crystal, and the semilocal search for the defect's structures."]}}